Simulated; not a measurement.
{"what": "Decomposition of Al(CH3CH(CH2)CH3)2(Me-amd) in the gas", "formula": "AlC12H27N2", "abbreviations": {"CH3CH(CH2)CH3": "isobutyl, bound by its CH2", "Me-amd": "N,N'-dimethylacetamidinate, C4H9N2"}, "about": "The first step by which one uncharged molecule falls into two, in the gas, which competes with atomic layer deposition. Routes of several steps, chains of radicals, reactions between molecules and those on surfaces weren't searched, and any of them can be far faster. The molecule is a precursor, a co-reactant or a possible by-product of a cycle that deposits a conductor, and may never have been made. Formulas show which atoms are joined, and no multiple bonds.", "method": {"program": "The DFT code, in Gaussian basis sets, with all electrons and scalar relativity (X2C), but for the values that are marked as in plane waves.", "search": "The learned potential OrbMol-v2 searched each species' shapes, conformers and spins. It also ranked the breaking of every bond outside a ring, and the usual eliminations, in which an atom or group moves through a ring of up to six to another that then leaves. It sought the saddles of up to six with low products. DFT followed the loss of each ligand from a metal, and what the potential found likeliest of the rest. Retro-ene steps, those that break two bonds of a ring, and most within one alkyl group weren't searched.", "structures": "The lowest few forms of each low spin, and the saddles, were relaxed in PBE0-D3(BJ), which also gave the harmonic vibrations. That used x2c-TZVPPall on C and H, and the energies' basis on other atoms.", "energies": "Single points on those structures, each with a search for lower electronic states, in x2c-TZVPPall (quadruple zeta from K on) with added diffuse functions, and with no counterpoise correction. Open shells are unrestricted, and so is a singlet where that lowers it. Each species has the spin that is lowest in ωB97M-V, which is the main method, and a saddle has the molecule's. ωB97M(2) is a double hybrid, which can fail badly for a partly filled d shell.", "CCSD(T)": "On restricted Hartree–Fock orbitals, in x2c-TZVPPall, plus MP2's change on going to x2c-QZVPPall with added diffuse functions. Hf to Hg instead have cc-pwCVTZ-PP and cc-pwCVQZ-PP, with core potentials. The valence is correlated, with any shells just under it. It isn't extrapolated to a complete basis.", "plane_waves": "Four functionals that are used on metals' surfaces are shown for comparison, and enter no rate. They are PAW single points on the same structures and spins, with 10 Å or more between periodic images, and cutoffs centred on 510 or 570 eV. RPBE has no dispersion, and optB88-vdW is close kin to rev-vdW-DF2, so their agreement shows little.", "thermal_terms": "An ideal gas of rigid rotors with unscaled harmonic vibrations, in one conformer. The entropy of modes under about 100 cm⁻¹ is damped by Grimme's formula. All the methods share these terms, and the spin–orbit shift.", "charges_and_bond_orders": "Intrinsic charges come from the DFT code's own form of intrinsic atomic orbitals, and bond orders are Wiberg–Mayer indices in similar orbitals.", "rates": "A channel with a saddle has transition-state theory's rate, with no tunnelling. One without is a rough ceiling, as no path was calculated: the equilibrium constant, times the rate at which its products would rejoin at every collision of hard spheres 5 Å across. That ceiling and kT/h cap every channel. A barrier to rejoining, a change of spin or the need to line up can make the real rate lower by powers of ten. Each is then slowed to 100 Pa of N2 by Lindemann and Hinshelwood's formula, with strong collisions and harmonic states. They're forward rates alone, and an error of 10 kJ/mol changes one 8-fold at 300 °C. The shared entropies' error can be tenfold too, and isn't in the spread."}, "check_against_measurements": "A check on 9 measured activation energies (of β-hydride elimination from alkyls of B, Al and Ga, and of the decay of SiH4, Si2H6 and GeH4) missed its marks, as only 5 gave a saddle in PBE0. With ωB97M-V added for such saddles, 9 of the same cases give one, and ωB97M-V is off by a mean of 10 kJ/mol (6.3%), and most on Si2H6, whose saddle lies under its products. Its changes between like molecules are 83% off, and too few are clear for a verdict. On 36 measured main-group bond enthalpies (nearly all to H, halogens or alkyls, and none of them to Ga or In), ωB97M-V is off by a mean of 10 kJ/mol (3.1%), and passes the marks that were set beforehand. Against 5 measured rates of silanes' and aluminium alkyls' eliminations at high pressure, the rates were off by a mean factor of 18.1 in ωB97M-V, 19.8 in PBE0-D3(BJ) and 86.0 in r²SCAN-D4. As free-energy barriers, in ωB97M-V, 8 differences between them of over 0.2 eV (0.68 on average) were 29% off, and 100% had the right sign. So ωB97M-V missed our pass mark (tenfold, with differences under 50% off and 85% right in sign). No transition metal's rate was checked, nor the slowing at low pressure.", "searched": {"starts_of_the_molecule": 44, "channels_ranked_by_the_learned_potential": 25, "saddles_sought": 6, "saddles_that_it_found": 4}, "doubts": ["Some of these results are doubtful; see the notes after them."], "channels": [{"reaction": "Al(CH3CH(CH2)CH3)2(Me-amd) → Al(CH3CH(CH2)CH3)(Me-amd)(CH3) + CH3CHCH2", "how": "C moves from C to Al through a ring of 4 atoms, and the bond between that Al and C breaks", "products_less_the_molecule": {"enthalpy_at_298_K_kJ_per_mol": {"ωB97M-V": 80.5, "PBE0-D3(BJ)": 89.4, "r²SCAN-D4": 79.1, "ωB97M(2)": 81.8, "CCSD(T)": 78.2}, "agreement": "They agree on its sign, and span 11 kJ/mol, or 14% of ωB97M-V's.", "the_same_in_plane_waves": {"rev-vdW-DF2": 74.6, "r²SCAN+rVV10": 81.6, "optB88-vdW": 74.2, "RPBE": 29.1}, "PBE0-D3(BJ)_entropy_at_298_K_and_1_bar_J_per_mol_K": 202}, "saddle": {"notes": "It's the lowest of 40 tries with the learned potential, refined in PBE0-D3(BJ). Only the potential's own saddle, which lies close by, was followed downhill to both sides.", "over_the_molecule": {"enthalpy_at_298_K_kJ_per_mol": {"ωB97M-V": 219.8, "PBE0-D3(BJ)": 215.6, "r²SCAN-D4": 199.3, "ωB97M(2)": 226.2, "CCSD(T)": 224.2}, "agreement": "They agree on its sign, and span 27 kJ/mol, or 12% of ωB97M-V's.", "the_same_in_plane_waves": {"rev-vdW-DF2": 195.9, "r²SCAN+rVV10": 199.5, "optB88-vdW": 195.6, "RPBE": 200.5}, "PBE0-D3(BJ)_entropy_at_298_K_and_1_bar_J_per_mol_K": -2}, "in_PBE0-D3(BJ)": {"imaginary_wavenumber_cm⁻¹": 415, "breaking": [{"bond": "C–C", "length_Å": 2.226, "PBE0_order": 0.36}, {"bond": "Al–C", "length_Å": 2.07, "PBE0_order": 0.42}], "forming": [{"bond": "Al–C", "length_Å": 2.218, "PBE0_order": 0.36}], "atoms_Å": "Al 0.000 0.000 0.000; C 1.012 -1.060 1.341; H 0.352 -1.875 1.667; H 1.223 -0.469 2.240; C 2.322 -1.668 0.836; H 2.095 -2.289 -0.040; C 3.303 -0.592 0.390; H 4.245 -1.024 0.042; H 2.893 0.013 -0.424; H 3.534 0.084 1.219; C 2.968 -2.569 1.881; H 3.225 -1.991 2.774; H 2.287 -3.365 2.189; H 3.886 -3.033 1.508; C -2.036 0.106 0.358; H -2.261 -0.574 1.171; H -2.508 -0.109 -0.595; C -1.743 1.450 0.655; H -1.774 1.769 1.690; C -2.090 2.498 -0.354; H -3.179 2.611 -0.353; H -1.793 2.184 -1.356; H -1.645 3.466 -0.139; C 0.402 1.942 0.994; H 0.147 2.978 0.782; H 0.442 1.791 2.072; H 1.418 1.788 0.606; C -0.246 -2.786 -1.877; H -0.782 -3.283 -1.068; H 0.705 -3.318 -2.007; H -0.835 -2.927 -2.790; N -0.064 -1.409 -1.533; C 0.386 -0.496 -2.350; C 0.759 -0.692 -3.780; H 1.834 -0.542 -3.904; H 0.257 0.046 -4.408; H 0.506 -1.690 -4.130; N 0.501 0.683 -1.728; C 1.004 1.860 -2.370; H 0.359 2.207 -3.188; H 1.058 2.665 -1.638; H 2.012 1.725 -2.781"}}, "forward_rate_at_300_°C": {"log10_per_s_in_100_Pa_of_N2": {"ωB97M-V": -6.9, "PBE0-D3(BJ)": -6.5, "r²SCAN-D4": -5.0, "ωB97M(2)": -7.5, "CCSD(T)": -7.3}, "in_ωB97M-V": {"at_high_pressure": {"log10_per_s": -6.9, "Arrhenius_energy_kJ_per_mol": 228, "log10_of_the_prefactor_per_s": 13.9}, "log10_of_the_share_of_10_Pa_of_this_reactant_that_this_step_alone_would_split_at_equilibrium": 0.0}}}, {"reaction": "Al(CH3CH(CH2)CH3)2(Me-amd) → Al(CH3CH(CH2)CH3)(Me-amd)(CH2) + CH3CHCH3", "how": "a covalent bond breaks", "products_less_the_molecule": {"enthalpy_at_298_K_kJ_per_mol": {"ωB97M-V": 343.6, "PBE0-D3(BJ)": 328.6, "r²SCAN-D4": 303.0, "ωB97M(2)": 349.7, "CCSD(T)": 341.7}, "agreement": "They agree on its sign, and span 47 kJ/mol, or 14% of ωB97M-V's.", "the_same_in_plane_waves": {"rev-vdW-DF2": 330.4, "r²SCAN+rVV10": 304.6, "optB88-vdW": 325.5, "RPBE": 271.3}, "PBE0-D3(BJ)_entropy_at_298_K_and_1_bar_J_per_mol_K": 228}, "ceiling_on_the_forward_rate_at_300_°C": {"log10_per_s_in_100_Pa_of_N2": {"ωB97M-V": -9.4, "PBE0-D3(BJ)": -8.0, "r²SCAN-D4": -5.7, "ωB97M(2)": -9.9, "CCSD(T)": -9.2}, "in_ωB97M-V": {"at_high_pressure": {"log10_per_s": -9.4, "Arrhenius_energy_kJ_per_mol": 346, "log10_of_the_prefactor_per_s": 22.1}, "log10_of_the_share_of_10_Pa_of_this_reactant_that_this_step_alone_would_split_at_equilibrium": -7.6}}}, {"reaction": "Al(CH3CH(CH2)CH3)2(Me-amd) → Al(CH3CH(CH2)CH2)(Me-amd) + CH3CH(CH3)CH3", "how": "H moves from C to C through a ring of 6 atoms, and the bond between that C and Al breaks", "products_less_the_molecule": {"enthalpy_at_298_K_kJ_per_mol": {"ωB97M-V": 93.9, "PBE0-D3(BJ)": 92.3, "r²SCAN-D4": 91.4, "ωB97M(2)": 91.9, "CCSD(T)": 93.4}, "agreement": "They agree on its sign, and span 3 kJ/mol, or 3% of ωB97M-V's.", "the_same_in_plane_waves": {"rev-vdW-DF2": 85.2, "r²SCAN+rVV10": 91.0, "optB88-vdW": 93.8, "RPBE": 41.8}, "PBE0-D3(BJ)_entropy_at_298_K_and_1_bar_J_per_mol_K": 160}, "saddle": {"notes": "It's the lowest of 32 tries with the learned potential, refined in PBE0-D3(BJ). Only the potential's own saddle, which lies close by, was followed downhill to both sides.", "over_the_molecule": {"enthalpy_at_298_K_kJ_per_mol": {"ωB97M-V": 243.3, "PBE0-D3(BJ)": 225.1, "r²SCAN-D4": 222.2, "ωB97M(2)": 247.0, "CCSD(T)": 246.0}, "agreement": "They agree on its sign, and span 25 kJ/mol, or 10% of ωB97M-V's.", "the_same_in_plane_waves": {"rev-vdW-DF2": 217.6, "r²SCAN+rVV10": 221.1, "optB88-vdW": 227.0, "RPBE": 216.3}, "PBE0-D3(BJ)_entropy_at_298_K_and_1_bar_J_per_mol_K": -12}, "in_PBE0-D3(BJ)": {"imaginary_wavenumber_cm⁻¹": 1318, "breaking": [{"bond": "C–H", "length_Å": 1.584, "PBE0_order": 0.28}, {"bond": "Al–C", "length_Å": 2.242, "PBE0_order": 0.3}], "forming": [{"bond": "C–H", "length_Å": 1.364, "PBE0_order": 0.44}], "atoms_Å": "Al 0.000 0.000 0.000; C 0.881 -1.843 0.924; H 1.509 -1.842 0.023; H 0.385 -2.821 0.913; C 1.741 -1.695 2.174; H 1.070 -1.558 3.031; C 2.567 -2.949 2.431; H 3.159 -2.859 3.345; H 1.929 -3.831 2.527; H 3.258 -3.128 1.601; C 2.644 -0.474 2.090; H 3.337 -0.571 1.248; H 2.070 0.445 1.948; H 3.241 -0.359 2.998; C -0.347 1.559 1.138; H -1.025 2.231 0.593; H 0.433 2.184 1.577; C -1.165 0.732 2.151; H -0.461 0.333 2.894; C -1.679 -0.452 1.323; H -2.096 -1.273 1.915; H -0.354 -1.278 1.051; H -2.483 -0.114 0.652; C -2.234 1.515 2.898; H -2.956 1.931 2.189; H -2.783 0.880 3.598; H -1.802 2.348 3.460; C -1.686 -1.090 -2.459; H -2.477 -1.332 -1.751; H -1.426 -2.013 -2.990; H -2.102 -0.389 -3.193; N -0.578 -0.541 -1.737; C 0.565 -0.155 -2.302; C 0.817 -0.221 -3.768; H 1.796 0.173 -4.029; H 0.050 0.341 -4.305; H 0.751 -1.257 -4.106; N 1.404 0.280 -1.387; C 2.700 0.827 -1.660; H 2.680 1.604 -2.432; H 3.084 1.286 -0.750; H 3.423 0.063 -1.970"}}, "forward_rate_at_300_°C": {"log10_per_s_in_100_Pa_of_N2": {"ωB97M-V": -9.6, "PBE0-D3(BJ)": -8.0, "r²SCAN-D4": -7.7, "ωB97M(2)": -10.0, "CCSD(T)": -9.9}, "in_ωB97M-V": {"at_high_pressure": {"log10_per_s": -9.6, "Arrhenius_energy_kJ_per_mol": 250, "log10_of_the_prefactor_per_s": 13.1}, "log10_of_the_share_of_10_Pa_of_this_reactant_that_this_step_alone_would_split_at_equilibrium": 0.0}}}, {"reaction": "Al(CH3CH(CH2)CH3)2(Me-amd) → Al(CH3CH(CH2)CH3)(Me-amd) + CH3CH(CH2)CH3", "how": "a ligand leaves the metal", "products_less_the_molecule": {"enthalpy_at_298_K_kJ_per_mol": {"ωB97M-V": 355.2, "PBE0-D3(BJ)": 323.9, "r²SCAN-D4": 309.3, "ωB97M(2)": 346.6, "CCSD(T)": 340.0}, "agreement": "They agree on its sign, and span 46 kJ/mol, or 13% of ωB97M-V's.", "the_same_in_plane_waves": {"rev-vdW-DF2": 316.6, "r²SCAN+rVV10": 308.9, "optB88-vdW": 320.2, "RPBE": 268.3}, "PBE0-D3(BJ)_entropy_at_298_K_and_1_bar_J_per_mol_K": 212}, "ceiling_on_the_forward_rate_at_300_°C": {"log10_per_s_in_100_Pa_of_N2": {"ωB97M-V": -11.2, "PBE0-D3(BJ)": -8.4, "r²SCAN-D4": -7.1, "ωB97M(2)": -10.4, "CCSD(T)": -9.8}, "in_ωB97M-V": {"at_high_pressure": {"log10_per_s": -11.2, "Arrhenius_energy_kJ_per_mol": 358, "log10_of_the_prefactor_per_s": 21.4}, "log10_of_the_share_of_10_Pa_of_this_reactant_that_this_step_alone_would_split_at_equilibrium": -8.5}}}, {"reaction": "Al(CH3CH(CH2)CH3)2(Me-amd) → Al(CH3NC(CH2)NCH3)(CH3CH(CH2)CH3) + CH3CH(CH3)CH3", "how": "H moves from C to C through a ring of 6 atoms, and the bond between that C and Al breaks", "products_less_the_molecule": {"enthalpy_at_298_K_kJ_per_mol": {"ωB97M-V": 132.0, "PBE0-D3(BJ)": 133.7, "r²SCAN-D4": 132.2, "ωB97M(2)": 130.1, "CCSD(T)": 129.4}, "agreement": "They agree on its sign, and span 4 kJ/mol, or 3% of ωB97M-V's.", "the_same_in_plane_waves": {"rev-vdW-DF2": 121.2, "r²SCAN+rVV10": 132.6, "optB88-vdW": 128.8, "RPBE": 82.5}, "PBE0-D3(BJ)_entropy_at_298_K_and_1_bar_J_per_mol_K": 157}, "saddle": {"notes": "It's the lowest of 40 tries with the learned potential, refined in PBE0-D3(BJ). Only the potential's own saddle, which lies close by, was followed downhill to both sides.", "over_the_molecule": {"enthalpy_at_298_K_kJ_per_mol": {"ωB97M-V": 247.6, "PBE0-D3(BJ)": 234.3, "r²SCAN-D4": 230.5, "ωB97M(2)": 250.8, "CCSD(T)": 249.9}, "agreement": "They agree on its sign, and span 20 kJ/mol, or 8% of ωB97M-V's.", "the_same_in_plane_waves": {"rev-vdW-DF2": 222.4, "r²SCAN+rVV10": 228.4, "optB88-vdW": 232.2, "RPBE": 238.2}, "PBE0-D3(BJ)_entropy_at_298_K_and_1_bar_J_per_mol_K": -37}, "in_PBE0-D3(BJ)": {"imaginary_wavenumber_cm⁻¹": 1350, "breaking": [{"bond": "C–H", "length_Å": 1.532, "PBE0_order": 0.37}, {"bond": "Al–C", "length_Å": 2.245, "PBE0_order": 0.42}], "forming": [{"bond": "C–H", "length_Å": 1.409, "PBE0_order": 0.45}], "atoms_Å": "Al 0.000 0.000 0.000; C 1.496 -1.655 0.249; H 1.386 -2.713 -0.013; H 0.865 -1.612 1.164; C 2.929 -1.359 0.696; H 3.539 -1.237 -0.208; C 3.006 -0.062 1.489; H 4.038 0.186 1.744; H 2.595 0.785 0.934; H 2.448 -0.152 2.425; C 3.520 -2.506 1.503; H 2.942 -2.670 2.418; H 3.510 -3.437 0.932; H 4.553 -2.301 1.795; C -0.785 0.537 1.711; H -0.037 0.420 2.503; H -1.581 -0.182 1.948; C -1.349 1.961 1.734; H -1.799 2.142 2.718; C -2.438 2.140 0.686; H -3.244 1.416 0.824; H -2.036 2.000 -0.323; H -2.872 3.141 0.732; C -0.242 2.987 1.539; H 0.207 2.884 0.546; H -0.625 4.007 1.620; H 0.550 2.865 2.282; C -1.228 -1.939 -1.999; H -2.185 -2.122 -1.510; H -0.554 -2.767 -1.739; H -1.397 -1.983 -3.080; N -0.737 -0.647 -1.601; C 0.454 -0.200 -2.097; C 1.419 -1.066 -2.631; H 1.485 -1.368 -1.130; H 2.354 -0.650 -2.982; H 1.089 -1.959 -3.147; N 0.792 0.937 -1.417; C 2.071 1.551 -1.646; H 2.172 1.876 -2.686; H 2.159 2.437 -1.017; H 2.924 0.895 -1.420"}}, "forward_rate_at_300_°C": {"log10_per_s_in_100_Pa_of_N2": {"ωB97M-V": -11.1, "PBE0-D3(BJ)": -9.9, "r²SCAN-D4": -9.5, "ωB97M(2)": -11.4, "CCSD(T)": -11.3}, "in_ωB97M-V": {"at_high_pressure": {"log10_per_s": -11.1, "Arrhenius_energy_kJ_per_mol": 258, "log10_of_the_prefactor_per_s": 12.4}, "log10_of_the_share_of_10_Pa_of_this_reactant_that_this_step_alone_would_split_at_equilibrium": -0.1}}}, {"reaction": "Al(CH3CH(CH2)CH3)2(Me-amd) → Al(CH3CH(CH2)CH3)2 + Me-amd", "how": "a ligand leaves the metal", "products_less_the_molecule": {"enthalpy_at_298_K_kJ_per_mol": {"ωB97M-V": 510.5, "PBE0-D3(BJ)": 481.5, "r²SCAN-D4": 475.5, "ωB97M(2)": 507.7, "CCSD(T)": 503.7}, "agreement": "They agree on its sign, and span 35 kJ/mol, or 7% of ωB97M-V's.", "the_same_in_plane_waves": {"rev-vdW-DF2": 469.3, "r²SCAN+rVV10": 477.8, "optB88-vdW": 474.7, "RPBE": 407.9}, "PBE0-D3(BJ)_entropy_at_298_K_and_1_bar_J_per_mol_K": 204}, "ceiling_on_the_forward_rate_at_300_°C": {"log10_per_s_in_100_Pa_of_N2": {"ωB97M-V": -25.8, "PBE0-D3(BJ)": -23.2, "r²SCAN-D4": -22.7, "ωB97M(2)": -25.6, "CCSD(T)": -25.2}, "in_ωB97M-V": {"at_high_pressure": {"log10_per_s": -25.8, "Arrhenius_energy_kJ_per_mol": 513, "log10_of_the_prefactor_per_s": 20.9}, "log10_of_the_share_of_10_Pa_of_this_reactant_that_this_step_alone_would_split_at_equilibrium": -15.8}}}, {"reaction": "Al(CH3CH(CH2)CH3)2(Me-amd) → AlH(CH3CH(CH2)CH3)(Me-amd) + CH3C(CH2)CH3", "how": "an elimination", "products_less_the_molecule": {"enthalpy_at_298_K_kJ_per_mol": {"ωB97M-V": 105.6, "PBE0-D3(BJ)": 111.7, "r²SCAN-D4": 104.2, "ωB97M(2)": 104.6, "CCSD(T)": 102.2}, "agreement": "They agree on its sign, and span 10 kJ/mol, or 9% of ωB97M-V's.", "the_same_in_plane_waves": {"rev-vdW-DF2": 92.0, "r²SCAN+rVV10": 105.3, "optB88-vdW": 93.7, "RPBE": 53.4}, "PBE0-D3(BJ)_entropy_at_298_K_and_1_bar_J_per_mol_K": 188}, "saddle": "In 24 tries the learned potential found no saddle that joins these, which doesn't show that there is none. It has no rate."}], "these_channels_together": {"conditions": "10 Pa of the vapour in 100 Pa of N2. In ωB97M-V at 300 °C the fastest is Al(CH3CH(CH2)CH3)2(Me-amd) → Al(CH3CH(CH2)CH3)(Me-amd)(CH3) + CH3CHCH2, which has the rate of its saddle. It's for single molecules, with no oligomer counted.", "fastest_of_them_at_300_°C": "the same in every method", "log10_of_the_forward_rate_per_s": {"100 °C": {"ωB97M-V": -17.9, "PBE0-D3(BJ)": -17.3, "r²SCAN-D4": -15.1, "ωB97M(2)": -18.8, "CCSD(T)": -18.6}, "200 °C": {"ωB97M-V": -11.3, "PBE0-D3(BJ)": -10.8, "r²SCAN-D4": -9.0, "ωB97M(2)": -12.0, "CCSD(T)": -11.8}, "300 °C": {"ωB97M-V": -6.9, "PBE0-D3(BJ)": -6.5, "r²SCAN-D4": -4.9, "ωB97M(2)": -7.5, "CCSD(T)": -7.3}, "400 °C": {"ωB97M-V": -3.7, "PBE0-D3(BJ)": -3.1, "r²SCAN-D4": -1.4, "ωB97M(2)": -4.2, "CCSD(T)": -4.0}}, "spread_across_methods_in_powers_of_ten": {"100 °C": 3.8, "200 °C": 3.0, "300 °C": 2.5, "400 °C": 2.8}, "°C_at_which_the_forward_rate_reaches_0.01_per_s": {"ωB97M-V": 465, "PBE0-D3(BJ)": 435, "r²SCAN-D4": 385, "ωB97M(2)": 480, "CCSD(T)": 465}, "°C_at_which_Al(CH3CH(CH2)CH3)2(Me-amd) → Al(CH3CH(CH2)CH3)(Me-amd)(CH3) + CH3CHCH2_alone_would_split_1%_of_10_Pa_of_its_reactant_at_equilibrium": {"ωB97M-V": "under 25", "PBE0-D3(BJ)": "under 25", "r²SCAN-D4": "under 25", "ωB97M(2)": "under 25", "CCSD(T)": "under 25"}}, "species": [{"species": "Al(CH3CH(CH2)CH3)2(Me-amd)", "spin_in_ωB97M-V": "singlet", "in_PBE0-D3(BJ)": {"ligands": [{"ligand": "CH3CH(CH2)CH3", "count": 2, "distances_Å": {"Al–C": [1.979]}, "summed_bond_order": 0.8, "intrinsic_charge_e": -0.38}, {"ligand": "Me-amd", "count": 1, "distances_Å": {"Al–N": [1.941, 1.944]}, "summed_bond_order": 1.0, "intrinsic_charge_e": -0.3}], "centre's_charge_e": {"intrinsic": 1.06, "Bader": 2.38}, "dipole_moment_D": 3.49, "highest_filled_level_eV": -6.3, "orbital_gap_eV": 5.9, "zero_point_energy_kJ_per_mol": 983.0, "entropy_at_298_K_J_per_mol_K": 624, "atoms_Å": "Al 0.000 0.000 0.000; C 1.258 -1.148 1.008; H 0.728 -1.486 1.909; H 2.026 -0.457 1.389; C 1.948 -2.348 0.357; H 2.654 -2.783 1.077; C 0.946 -3.436 0.002; H 1.442 -4.318 -0.414; H 0.380 -3.753 0.881; H 0.232 -3.072 -0.743; C 2.753 -1.943 -0.870; H 2.092 -1.571 -1.658; H 3.465 -1.149 -0.632; H 3.313 -2.789 -1.276; C -1.277 0.976 1.155; H -0.767 1.159 2.111; H -2.056 0.239 1.400; C -1.945 2.271 0.691; H -2.665 2.592 1.457; C -2.725 2.075 -0.602; H -3.448 1.261 -0.509; H -2.049 1.826 -1.424; H -3.270 2.981 -0.880; C -0.929 3.394 0.536; H -0.202 3.146 -0.243; H -1.411 4.335 0.257; H -0.381 3.560 1.466; C -1.713 -1.536 -2.263; H -2.161 -2.148 -1.481; H -1.279 -2.221 -3.000; H -2.525 -0.983 -2.749; N -0.735 -0.671 -1.670; C 0.021 0.178 -2.350; C 0.060 0.303 -3.833; H 1.071 0.104 -4.195; H -0.192 1.324 -4.127; H -0.629 -0.383 -4.317; N 0.758 0.917 -1.533; C 1.747 1.845 -1.992; H 1.340 2.579 -2.697; H 2.140 2.399 -1.140; H 2.595 1.348 -2.478"}}, {"species": "Al(CH3CH(CH2)CH3)(Me-amd)", "spin_in_ωB97M-V": "doublet", "in_PBE0-D3(BJ)": {"ligands": [{"ligand": "CH3CH(CH2)CH3", "count": 1, "distances_Å": {"Al–C": [1.989]}, "summed_bond_order": 0.83, "intrinsic_charge_e": -0.36}, {"ligand": "Me-amd", "count": 1, "distances_Å": {"Al–N": [1.937, 1.941]}, "summed_bond_order": 1.06, "intrinsic_charge_e": -0.32}], "centre's_charge_e": {"intrinsic": 0.68, "Bader": 1.65}, "atoms_Å": "Al 0.000 0.000 0.000; C -1.316 1.005 1.101; H -0.947 1.023 2.133; H -2.202 0.354 1.132; C -1.732 2.417 0.681; H -2.514 2.765 1.371; C -2.323 2.442 -0.721; H -3.158 1.743 -0.811; H -1.572 2.158 -1.462; H -2.689 3.439 -0.979; C -0.571 3.395 0.791; H 0.227 3.121 0.096; H -0.884 4.415 0.555; H -0.151 3.397 1.800; C 2.304 1.738 -1.422; H 2.602 2.107 -0.441; H 2.132 2.613 -2.059; H 3.155 1.181 -1.831; N 1.128 0.932 -1.275; C 0.513 0.317 -2.278; C 0.907 0.389 -3.712; H 0.052 0.688 -4.321; H 1.221 -0.598 -4.062; H 1.719 1.093 -3.873; N -0.498 -0.414 -1.826; C -1.348 -1.195 -2.673; H -0.795 -1.931 -3.268; H -2.057 -1.745 -2.055; H -1.929 -0.574 -3.363"}}, {"species": "CH3CH(CH2)CH3", "spin_in_ωB97M-V": "doublet", "in_PBE0-D3(BJ)": {"bond_lengths_Å": {"C–H": [1.08, 1.09, 1.1], "C–C": [1.48, 1.52]}, "atoms_Å": "C 0.000 0.000 0.000; H -0.539 0.512 0.787; H -0.554 -0.681 -0.634; C 1.479 0.079 -0.081; H 1.898 -0.704 0.575; C 1.981 -0.205 -1.493; H 1.623 0.559 -2.188; H 3.072 -0.210 -1.528; H 1.628 -1.175 -1.850; C 1.999 1.418 0.432; H 3.091 1.441 0.431; H 1.659 1.609 1.452; H 1.643 2.235 -0.199"}}, {"species": "Al(CH3CH(CH2)CH3)2", "spin_in_ωB97M-V": "doublet", "in_PBE0-D3(BJ)": {"ligands": [{"ligand": "CH3CH(CH2)CH3", "count": 2, "distances_Å": {"Al–C": [1.987]}, "summed_bond_order": 0.85, "intrinsic_charge_e": -0.34}], "centre's_charge_e": {"intrinsic": 0.68, "Bader": 1.47}, "atoms_Å": "Al 0.000 0.000 0.000; C -1.522 0.877 0.929; H -2.450 0.508 0.472; H -1.537 0.475 1.952; C -1.544 2.407 0.959; H -0.649 2.756 1.487; C -2.757 2.932 1.717; H -2.780 2.548 2.739; H -3.681 2.617 1.224; H -2.758 4.024 1.765; C -1.507 2.980 -0.450; H -2.370 2.636 -1.027; H -1.528 4.072 -0.442; H -0.604 2.674 -0.987; C 1.762 0.878 -0.270; H 1.786 1.211 -1.318; H 2.534 0.098 -0.211; C 2.132 2.033 0.662; H 1.390 2.830 0.537; C 2.097 1.590 2.118; H 2.362 2.405 2.794; H 2.807 0.774 2.287; H 1.104 1.233 2.408; C 3.496 2.616 0.315; H 3.748 3.461 0.961; H 4.276 1.858 0.433; H 3.524 2.961 -0.721"}}, {"species": "Me-amd", "spin_in_ωB97M-V": "doublet", "in_PBE0-D3(BJ)": {"bond_lengths_Å": {"C–H": [1.09, 1.1], "C–N": [1.32, 1.33, 1.43], "C–C": [1.5]}, "atoms_Å": "C 0.000 0.000 0.000; H -0.305 0.853 -0.605; H 0.643 0.364 0.812; H -0.892 -0.425 0.479; N 0.674 -0.959 -0.820; C 1.104 -2.068 -0.248; C 0.920 -2.362 1.213; H -0.140 -2.379 1.479; H 1.360 -3.327 1.449; H 1.391 -1.594 1.831; N 1.739 -3.004 -0.951; C 1.951 -2.793 -2.351; H 1.500 -3.632 -2.890; H 1.565 -1.849 -2.737; H 3.027 -2.865 -2.543"}}, {"species": "Al(CH3CH(CH2)CH3)(Me-amd)(CH2)", "spin_in_ωB97M-V": "doublet", "in_PBE0-D3(BJ)": {"ligands": [{"ligand": "CH2", "count": 1, "distances_Å": {"Al–C": [1.941]}, "summed_bond_order": 0.89, "intrinsic_charge_e": -0.38}, {"ligand": "CH3CH(CH2)CH3", "count": 1, "distances_Å": {"Al–C": [1.976]}, "summed_bond_order": 0.79, "intrinsic_charge_e": -0.38}, {"ligand": "Me-amd", "count": 1, "distances_Å": {"Al–N": [1.939, 1.943]}, "summed_bond_order": 0.97, "intrinsic_charge_e": -0.31}], "centre's_charge_e": {"intrinsic": 1.08, "Bader": 2.39}, "atoms_Å": "Al 0.000 0.000 0.000; C 1.195 -1.202 0.948; H 1.233 -1.308 2.031; H 1.917 -1.860 0.465; C -1.294 0.996 1.113; H -0.791 1.218 2.064; H -2.069 0.261 1.379; C -1.970 2.267 0.596; H -2.698 2.608 1.343; C -2.737 2.014 -0.695; H -3.457 1.201 -0.575; H -2.053 1.735 -1.501; H -3.284 2.905 -1.014; C -0.963 3.392 0.406; H -0.229 3.126 -0.359; H -1.452 4.318 0.092; H -0.421 3.597 1.332; C -1.607 -1.638 -2.266; H -2.025 -2.273 -1.486; H -1.143 -2.299 -3.006; H -2.444 -1.121 -2.750; N -0.670 -0.731 -1.671; C 0.103 0.100 -2.351; C 0.170 0.202 -3.836; H 1.207 0.158 -4.172; H -0.232 1.167 -4.153; H -0.397 -0.588 -4.322; N 0.813 0.865 -1.533; C 1.771 1.828 -1.989; H 1.327 2.581 -2.651; H 2.183 2.354 -1.129; H 2.610 1.367 -2.523"}}, {"species": "CH3CHCH3", "spin_in_ωB97M-V": "doublet", "in_PBE0-D3(BJ)": {"bond_lengths_Å": {"C–H": [1.08, 1.09, 1.1], "C–C": [1.48]}, "atoms_Å": "C 0.000 0.000 0.000; H 0.983 -0.207 -0.439; H -0.276 -0.847 0.629; H 0.144 0.864 0.668; C -1.012 0.274 -1.046; H -2.031 -0.060 -0.892; C -0.725 1.225 -2.144; H -0.681 2.265 -1.784; H -1.482 1.189 -2.928; H 0.250 1.025 -2.601"}}, {"species": "Al(CH3CH(CH2)CH3)(Me-amd)(CH3)", "spin_in_ωB97M-V": "singlet", "in_PBE0-D3(BJ)": {"ligands": [{"ligand": "CH3CH(CH2)CH3", "count": 1, "distances_Å": {"Al–C": [1.979]}, "summed_bond_order": 0.79, "intrinsic_charge_e": -0.39}, {"ligand": "CH3", "count": 1, "distances_Å": {"Al–C": [1.963]}, "summed_bond_order": 0.81, "intrinsic_charge_e": -0.41}, {"ligand": "Me-amd", "count": 1, "distances_Å": {"Al–N": [1.94, 1.944]}, "summed_bond_order": 0.99, "intrinsic_charge_e": -0.31}], "centre's_charge_e": {"intrinsic": 1.11, "Bader": 2.38}, "atoms_Å": "Al 0.000 0.000 0.000; C 1.172 -1.096 1.159; H 0.622 -1.194 2.108; H 2.041 -0.474 1.412; C 1.658 -2.479 0.723; H 2.223 -2.933 1.549; C 2.605 -2.384 -0.465; H 2.997 -3.365 -0.745; H 3.454 -1.734 -0.241; H 2.088 -1.969 -1.335; C 0.499 -3.414 0.407; H 0.851 -4.424 0.181; H -0.198 -3.479 1.246; H -0.060 -3.053 -0.461; C -0.050 1.927 0.368; H -0.781 2.446 -0.259; H 0.923 2.396 0.191; H -0.309 2.136 1.411; C 0.503 -0.398 -3.167; H 0.633 -1.392 -3.609; H -0.033 0.227 -3.890; H 1.497 0.031 -3.044; N -0.144 -0.443 -1.887; C -1.372 -0.900 -1.690; C -2.244 -1.505 -2.735; H -3.203 -0.984 -2.774; H -2.454 -2.546 -2.479; H -1.783 -1.472 -3.719; N -1.729 -0.773 -0.421; C -2.966 -1.272 0.101; H -2.999 -2.368 0.123; H -3.834 -0.922 -0.468; H -3.087 -0.922 1.126"}}, {"species": "CH3CHCH2", "spin_in_ωB97M-V": "singlet", "in_PBE0-D3(BJ)": {"bond_lengths_Å": {"C–H": [1.08, 1.09], "C–C": [1.32, 1.49]}, "atoms_Å": "C 0.000 0.000 0.000; H 0.525 0.502 0.806; H -0.525 0.626 -0.711; C 0.003 -1.321 -0.107; H -0.538 -1.779 -0.932; C 0.697 -2.253 0.824; H 1.432 -2.864 0.292; H 1.212 -1.713 1.619; H -0.012 -2.948 1.284"}}, {"species": "Al(CH3CH(CH2)CH2)(Me-amd)", "spin_in_ωB97M-V": "singlet", "in_PBE0-D3(BJ)": {"ligands": [{"ligand": "CH3CH(CH2)CH2", "count": 1, "distances_Å": {"Al–C": [1.965, 1.965]}, "summed_bond_order": 1.56, "intrinsic_charge_e": -0.79}, {"ligand": "Me-amd", "count": 1, "distances_Å": {"Al–N": [1.93, 1.934]}, "summed_bond_order": 1.01, "intrinsic_charge_e": -0.29}], "centre's_charge_e": {"intrinsic": 1.09, "Bader": 2.37}, "atoms_Å": "Al 0.000 0.000 0.000; C 0.534 -0.059 1.890; H -0.247 0.385 2.518; H 0.957 -0.903 2.435; C 1.577 1.020 1.476; H 1.761 1.742 2.281; C 0.967 1.697 0.214; H 1.707 2.128 -0.462; H 0.276 2.496 0.506; C 2.896 0.355 1.121; H 3.629 1.083 0.768; H 3.318 -0.180 1.975; H 2.756 -0.380 0.316; C 1.156 -2.218 -2.027; H 1.227 -2.013 -3.101; H 2.146 -2.058 -1.601; H 0.915 -3.279 -1.898; N 0.223 -1.356 -1.362; C -1.071 -1.293 -1.637; C -1.774 -2.097 -2.673; H -1.107 -2.803 -3.161; H -2.200 -1.434 -3.429; H -2.604 -2.644 -2.221; N -1.679 -0.404 -0.862; C -3.082 -0.122 -0.935; H -3.699 -0.998 -0.703; H -3.328 0.650 -0.206; H -3.385 0.250 -1.920"}}, {"species": "CH3CH(CH3)CH3", "spin_in_ωB97M-V": "singlet", "in_PBE0-D3(BJ)": {"bond_lengths_Å": {"C–H": [1.09, 1.1], "C–C": [1.52]}, "atoms_Å": "C 0.000 0.000 0.000; H 0.652 0.873 0.078; H -0.962 0.338 -0.397; H 0.439 -0.683 -0.731; C -0.188 -0.676 1.350; H 0.797 -0.997 1.708; C -1.067 -1.911 1.221; H -0.646 -2.627 0.511; H -1.185 -2.418 2.181; H -2.064 -1.637 0.865; C -0.764 0.296 2.368; H -0.125 1.174 2.487; H -1.752 0.645 2.051; H -0.877 -0.173 3.348"}}, {"species": "Al(CH3NC(CH2)NCH3)(CH3CH(CH2)CH3)", "spin_in_ωB97M-V": "singlet", "in_PBE0-D3(BJ)": {"ligands": [{"ligand": "CH3CH(CH2)CH3", "count": 1, "distances_Å": {"Al–C": [1.949]}, "summed_bond_order": 0.85, "intrinsic_charge_e": -0.29}, {"ligand": "CH3NC(CH2)NCH3", "count": 1, "distances_Å": {"Al–N": [1.791, 1.791]}, "summed_bond_order": 1.54, "intrinsic_charge_e": -0.87}], "centre's_charge_e": {"intrinsic": 1.17, "Bader": 2.34}, "atoms_Å": "Al 0.000 0.000 0.000; C -0.720 -0.562 -1.722; H -1.810 -0.629 -1.635; H -0.376 -1.583 -1.927; C -0.332 0.374 -2.871; H -0.784 -0.008 -3.794; C -0.870 1.777 -2.637; H -1.954 1.773 -2.507; H -0.634 2.440 -3.473; H -0.429 2.221 -1.736; C 1.176 0.397 -3.071; H 1.569 -0.604 -3.259; H 1.457 1.033 -3.913; H 1.684 0.791 -2.182; C 1.316 1.044 3.185; H 1.088 0.494 4.085; H 1.948 1.917 3.263; C 0.827 0.655 1.998; N -0.003 -0.448 1.734; C -0.425 -1.312 2.788; H -1.004 -0.776 3.551; H 0.424 -1.786 3.295; H -1.057 -2.103 2.385; N 1.030 1.261 0.747; C 1.835 2.432 0.624; H 1.438 3.268 1.212; H 2.867 2.259 0.953; H 1.868 2.747 -0.421"}}, {"species": "AlH(CH3CH(CH2)CH3)(Me-amd)", "spin_in_ωB97M-V": "singlet", "in_PBE0-D3(BJ)": {"ligands": [{"ligand": "CH3CH(CH2)CH3", "count": 1, "distances_Å": {"Al–C": [1.975]}, "summed_bond_order": 0.8, "intrinsic_charge_e": -0.38}, {"ligand": "Me-amd", "count": 1, "distances_Å": {"Al–N": [1.935, 1.938]}, "summed_bond_order": 1.0, "intrinsic_charge_e": -0.31}, {"ligand": "H", "count": 1, "distances_Å": {"Al–H": [1.597]}, "summed_bond_order": 0.89, "intrinsic_charge_e": -0.25}], "centre's_charge_e": {"intrinsic": 0.94, "Bader": 2.36}, "atoms_Å": "Al 0.000 0.000 0.000; C 1.787 -0.753 -0.374; H 2.123 -0.304 -1.319; H 1.603 -1.808 -0.626; C 2.919 -0.672 0.652; H 3.791 -1.210 0.256; C 3.352 0.768 0.890; H 4.200 0.822 1.578; H 2.532 1.348 1.323; H 3.646 1.251 -0.044; C 2.539 -1.340 1.966; H 3.378 -1.348 2.666; H 2.222 -2.373 1.808; H 1.709 -0.810 2.443; C 0.023 2.863 1.479; H 0.640 3.257 0.672; H -0.913 3.433 1.483; H 0.550 3.067 2.417; N -0.186 1.461 1.259; C -0.816 0.657 2.104; C -1.348 1.049 3.439; H -1.208 2.109 3.636; H -0.845 0.475 4.219; H -2.412 0.814 3.501; N -0.907 -0.570 1.611; C -1.476 -1.669 2.332; H -1.534 -2.535 1.675; H -2.491 -1.458 2.686; H -0.871 -1.958 3.201; H -0.984 0.126 -1.251"}}, {"species": "CH3C(CH2)CH3", "spin_in_ωB97M-V": "singlet", "in_PBE0-D3(BJ)": {"bond_lengths_Å": {"C–H": [1.08, 1.09], "C–C": [1.33, 1.5]}, "atoms_Å": "C 0.000 0.000 0.000; H -0.482 0.463 -0.853; H 0.556 0.648 0.667; C -0.087 -1.308 0.218; C 0.572 -1.965 1.389; H 1.279 -2.731 1.056; H -0.168 -2.475 2.014; H 1.108 -1.246 2.008; C -0.849 -2.218 -0.691; H -1.301 -1.676 -1.521; H -1.642 -2.738 -0.144; H -0.194 -2.993 -1.101"}}], "relaxed_again_in_plane_waves": {"method": "From the same search, relaxed in rev-vdW-DF2 with the spin held, and with vibrations by finite differences. Its entropy is harmonic, at 1 bar, with softer modes raised to 50 cm⁻¹.", "species": [{"species": "Al(CH3CH(CH2)CH3)2(Me-amd)", "in_rev-vdW-DF2": {"spin": "singlet", "entropy_at_298_K_J_per_mol_K": 652, "wavenumbers_cm⁻¹_(imaginary_as_negative)": "15 21 38 57 60 68 69 83 96 100 127 135 145 170 227 231 237 238 240 252 271 282 317 338 340 362 363 373 481 498 559 561 580 584 591 644 655 790 791 799 896 896 939 939 945 950 952 997 1004 1006 1009 1016 1070 1084 1101 1125 1144 1162 1162 1174 1176 1187 1189 1247 1299 1302 1322 1322 1342 1342 1347 1358 1358 1388 1393 1393 1405 1422 1424 1433 1434 1438 1438 1444 1446 1447 1449 1451 1452 1455 1456 1495 1531 2857 2858 2875 2876 2888 2895 2912 2913 2924 2924 2928 2929 2929 2936 2951 2988 2988 2991 2991 2992 2993 2994 2995 3002 3011 3012 3057"}}]}, "notes_on_the_results": {"doubts": ["The total lacks Al(CH3CH(CH2)CH3)2(Me-amd) → AlH(CH3CH(CH2)CH3)(Me-amd) + CH3C(CH2)CH3, which has no rate but may be faster.", "The DFT code warned of Me-amd in CCSD(T) (reference not lowest), so that method's value is less sure."]}, "run_times": ["search over shapes, conformers and spins, with the learned potential OrbMol-v2, 8 runs (27 to 42 atoms): 117 to 503 s each on 16 vCPUs (AMD EPYC).", "rev-vdW-DF2 relaxations and vibrations in plane waves, in the DFT code (42 atoms): 3,018 s on 16 vCPUs (AMD EPYC).", "single points in four functionals in plane waves, in the DFT code, 12 runs (27 to 42 atoms): 97 to 216 s each on 16 vCPUs (AMD EPYC).", "PBE0-D3(BJ) relaxations and vibrations, in the DFT code, 7 runs (28 to 42 atoms): 226 to 538 s each on 16 vCPUs (AMD EPYC).", "single points in four functionals, with PBE0's charges and bond orders, in the DFT code, 10 runs (28 to 42 atoms): 94 to 304 s each on 16 vCPUs (AMD EPYC).", "survey of the ways to fall apart, with the learned potential OrbMol-v2 (42 atoms): 116 s on 16 vCPUs (Intel Xeon).", "CCSD(T) in a triple-zeta basis, and MP2 in a quadruple-zeta one, in the DFT code, 9 runs (28 to 42 atoms): 29 to 135 s each on one H200.", "CCSD(T) in a triple-zeta basis, and MP2 in a quadruple-zeta one, in the DFT code, 2 runs (27 to 29 atoms): 54 to 93 s each on one H100.", "search over shapes, conformers and spins, with the learned potential OrbMol-v2, 6 runs (9 to 15 atoms): 16 to 45 s each on 4 vCPUs (AMD EPYC, Intel Xeon).", "PBE0-D3(BJ) relaxations and vibrations, in the DFT code, 6 runs (9 to 15 atoms): 11 to 68 s each on 4 vCPUs (AMD EPYC).", "single points in four functionals, with PBE0's charges and bond orders, in the DFT code, 6 runs (9 to 15 atoms): 21 to 64 s each on 4 vCPUs (AMD EPYC).", "CCSD(T) in a triple-zeta basis, and MP2 in a quadruple-zeta one, in the DFT code, 4 runs (9 to 13 atoms): 7 to 86 s each on 8 vCPUs (AMD EPYC).", "single points in four functionals in plane waves, in the DFT code, 6 runs (9 to 15 atoms): 65 to 126 s each on 8 vCPUs (AMD EPYC).", "PBE0-D3(BJ) relaxations and vibrations, in the DFT code (27 atoms): 463 s on 8 vCPUs (AMD EPYC).", "single points in four functionals, with PBE0's charges and bond orders, in the DFT code (27 atoms): 200 s on 8 vCPUs (AMD EPYC).", "single points in four functionals in plane waves, in the DFT code, in which at least one calculation stopped for want of memory (27 atoms): 96 s on 8 vCPUs (AMD EPYC).", "CCSD(T) in a triple-zeta basis, and MP2 in a quadruple-zeta one, in the DFT code, 3 runs (14 to 15 atoms): 16 to 673 s each on 16 vCPUs (AMD EPYC, Intel Xeon).", "search for a saddle point, with the learned potential OrbMol-v2, 6 runs (42 atoms): 1,088 to 2,477 s each on 16 vCPUs (AMD EPYC).", "PBE0-D3(BJ) saddle search and vibrations, in the DFT code, 3 runs (42 atoms): 249 to 368 s each on 16 vCPUs (AMD EPYC)."]}